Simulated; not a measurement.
{"formula": "NiRhO4", "space_group": "Cmmm", "property": "plasma frequency and Fermi velocity", "method": {"name": "r²SCAN+U (U = 2.4 eV on Ni)", "program": "The DFT code and BoltzTraP2 26.3.1", "known_error": "In our tests on 28 metals, its plasma frequencies missed the measured ones by 13% in the median and were mostly too high, most of all in the magnets Fe and FeSn, at 1.7 and 2.6 times the measured."}, "notes": ["BoltzTraP2 interpolated the bands from 540 irreducible k-points. The sums over the Fermi surface are at 300 K, without spin–orbit coupling. The plasma frequency is Drude's, unscreened. All electrons are taken to have one mean free path λ, which isn't calculated. Correlations that make electrons heavier are left out.", "These figures depend on the U, and this method can leave a real Mott insulator metallic.", "These are the figures of the magnetic order that is given, and can change much with that order.", "The remaining notes are on the crystal's structure and ground state.", "r²SCAN+U can choose the wrong magnetic order, or give one to a crystal that really has none."], "caution": "The crystal's structure or ground state is in some doubt; see the notes after the results.", "structure": {"cell": {"a": 6.209, "b": 6.293, "c": 3.032}, "sites": [["Ni", "2a", 0, 0, 0], ["Rh", "2c", 0.5, 0, 0.5], ["O", "4h", 0.197, 0, 0.5], ["O", "4i", 0, 0.3033, 0]], "relaxed_in": "r²SCAN+U (U = 2.4 eV on Ni)", "starting_structure": "a calculated one from the Open Quantum Materials Database"}, "values": {"plasma_frequency_eV": 3.02, "rms_fermi_velocity_1e5_m_per_s": 2.79, "resistivity_times_mean_free_path_1e-16_ohm_m2": 17.2, "lowest_plasma_frequency_eV": 2.05, "highest_plasma_frequency_eV": 3.5, "resistivity_times_mean_free_path_along_best_axis_1e-16_ohm_m2": 13.3, "resistivity_times_mean_free_path_along_worst_axis_1e-16_ohm_m2": 28.7, "spin_polarisation_of_current_percent": 22}, "ground_state": {"method": "r²SCAN+U", "program": "dft", "energy_above_hull_meV_per_atom": 90, "magnetic_order": "ferrimagnetic"}, "notes_on_the_results": {"notes": ["The plasma frequency is 3.50 eV along c, 3.30 along a and 2.05 along b, with a root mean square of 3.02.", "The resistivity times λ is 13.3 × 10⁻¹⁶ Ω m² along c, 15.4 along a and 28.7 along b, with a harmonic mean of 17.2.", "The mean plasma frequency is 2.36 eV for the majority spin and 1.89 eV for the minority spin, which add in squares. In these sums the two spins have 0.14 and 0.30 states per eV and atom, with root-mean-square velocities of 3.86 and 2.11 × 10⁵ m/s. With one relaxation time, the current's spin polarisation is 22%, in favour of the majority spin.", "The remaining notes are on the crystal's structure and ground state.", "The crystal comes out as a metal with its U, which suits insulators: a U favours moments, and an order of charges or orbitals that would open a gap can be missed.", "The ground state leaves out spin–orbit coupling, which is strong on Rh, and can change or remove the moments, and with them the order and any gap."]}, "run_times": {"this_property": ["r²SCAN+U single point with band energies, 3 runs (6 atoms, 1,440 k-points, spin-polarised): from 10 s (bands at 215 k-points) to 22 s (bands at 320 k-points) on 16 vCPUs, summing to 44 s.", "BoltzTraP2, band interpolation and Boltzmann transport, 2 runs (6 atoms): 5 s (5 bands, 215 irreducible k-points) and 7 s (7 bands, 540 irreducible k-points) on 4 vCPUs (Intel Xeon).", "Together these used 13 vCPU-minutes."]}}